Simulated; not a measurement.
{"formula": "Hf3Zr3FeTe2", "space_group": "P-62m", "property": "relaxed structure and formation energy", "method": {"name": "r²SCAN", "program": "dft", "known_error": "On magnetic metals in our tests, it missed measured formation enthalpies by 0.08 eV per atom and volumes by 2% on average. Its competing phases and elements may have used any of our builds. Put on one zero, their energies agreed within 0.13 meV per atom in nine of ten, but about one magnetic run in fifty ended in another state."}, "notes": ["A learned potential took the relaxation's first steps, and DFT finished it. No distortion of lower symmetry was looked for, except any that an order of spins or orbitals brings, so the crystal may be unstable against one.", "The values with spin–orbit coupling rest on a further run, with no atom moved and the spins started along c. All the others leave it out.", "The hull is built from a list of measured and predicted phases of these elements, in the same method. Most of those were relaxed by a learned potential and then loosely by DFT, which in a few left the potential's cell as it was.", "In our tests the cohesive energies of 22 transition metals missed by 0.4 eV per atom on average, and a compound carries its elements' errors in proportion.", "The states at the Fermi level are averaged over about 0.1 eV.", "Our list of phases has no other structure of this formula, so none was compared.", "r²SCAN can give a metal moments that are too large, or that the real one lacks, and can choose the wrong order."], "caution": "Some of these results are doubtful; see the notes after them.", "values": {"formation_energy_eV_per_atom": -0.522, "energy_above_hull_meV_per_atom": 5, "cohesive_energy_eV_per_atom": 5.56, "band_gap_eV": 0.0, "states_at_fermi_level_per_eV_per_atom": 0.57, "unenhanced_sommerfeld_coefficient_mJ_per_K2_per_mol_of_atoms": 1.34, "density_g_per_cm3": 9.88, "volume_Å3_per_atom": 20.92, "magnetic_order": "ferromagnetic", "kind_of_order_is_decided_in_this_method": false, "net_moment_μB_per_formula_unit": 1.45, "formation_energy_with_spin_orbit_eV_per_atom": -0.52, "band_gap_with_spin_orbit_eV": 0.0, "states_at_fermi_level_with_spin_orbit_per_eV_per_atom": 0.58, "dimensions_of_bonding": 3, "is_polar": false, "nearest_neighbours_Å": {"Hf–Fe": 2.58, "Zr–Te": 2.97}, "neighbours": {"Hf": "2 Fe at 2.58 Å (90° apart), 2 Te at 3.01 Å, 4 Hf (2 at 3.16 and 2 at 3.65 Å) and 6 Zr (4 at 3.28 and 2 at 3.31 Å)", "Zr": "4 Te at 2.97 Å, 1 Fe at 3.13 Å, 6 Hf (4 at 3.28 and 2 at 3.31 Å) and 2 Zr at 3.65 Å", "Fe": "6 Hf at 2.58 Å and 3 Zr at 3.13 Å", "Te": "6 Zr at 2.97 Å and 3 Hf at 3.01 Å"}, "shortest_distances_of_other_pairs_Å": {"Fe–Fe": 3.65}, "lowest_mixture_of_other_formulas": [{"formula": "Zr5Te4", "space_group": "I4/m", "share_of_atoms": 0.429, "formation_energy_eV_per_atom": -0.961, "structure_is_from": "the Materials Project"}, {"formula": "Hf", "share_of_atoms": 0.278}, {"formula": "HfFe2", "space_group": "Fd-3m", "share_of_atoms": 0.167, "formation_energy_eV_per_atom": -0.256, "structure_is_from": "the Materials Project"}, {"formula": "Zr3Te", "space_group": "I-4", "share_of_atoms": 0.127, "formation_energy_eV_per_atom": -0.577, "structure_is_from": "the Materials Project"}], "energy_above_that_mixture_meV_per_atom": 5}, "structure": {"cell": {"a": 7.713, "c": 3.654}, "sites": [["Hf", "3f", 0.2366, 0, 0], ["Zr", "3g", 0.5938, 0, 0.5], ["Fe", "1b", 0, 0, 0.5], ["Te", "2c", "1/3", "2/3", 0]], "relaxed_in": "r²SCAN", "before_relaxation": {"source": "a calculated one from the Open Quantum Materials Database", "space_group": "P-62m", "cell": {"a": 7.79, "c": 3.567}, "sites": [["Hf", "3f", 0.2364, 0, 0], ["Zr", "3g", 0.5989, 0, 0.5], ["Fe", "1b", 0, 0, 0.5], ["Te", "2c", "1/3", "2/3", 0]]}}, "notes_on_the_results": {"notes": ["Through its 4 Te, Zr shares edges with 6 Zr, and corners with 8 Zr (Zr–Te–Zr 134°). That count leaves out Hf and Fe.", "The formation energy is relative to hcp Hf, ω-Zr (lower in r²SCAN than its usual form), ferromagnetic bcc Fe and trigonal Te.", "The magnetic order is undecided, since an order that lay near or below parallel spins in rougher runs has no final run on this structure.", "A distortion to a lower symmetry shifts atoms by up to 0.06 Å, which is averaged out in the structure that is given."]}, "run_times": {"relaxation_and_ground_state": ["The learned potential PET-OMat, first guess at the structure, which DFT may not use (9 atoms): 11 s on 4 vCPUs (AMD EPYC).", "r²SCAN single point, 2 runs (9 atoms): 9 s (275 k-points, light settings) and 32 s (63 k-points, spin-polarised) on 4 vCPUs (AMD EPYC).", "r²SCAN single point, 14 runs (spin-polarised): from 24 s (18 atoms, 150 k-points, light settings) to 4.9 min (36 atoms, 144 k-points, light settings) on 16 vCPUs (AMD EPYC), summing to 24 min.", "r²SCAN relaxation (9 atoms, 275 k-points, spin-polarised, 6 steps): 2.5 min on 16 vCPUs (AMD EPYC).", "r²SCAN single point, 11 runs (9 atoms, spin-polarised): from 43 s (275 k-points, light settings) to 3.4 min (686 k-points) on 4 vCPUs (AMD EPYC), summing to 17 min.", "r²SCAN relaxation, 5 runs (spin-polarised): from 77 s (18 atoms, 112 k-points, 5 steps) to 6.9 min (36 atoms, 168 k-points, 5 steps) on 16 vCPUs (AMD EPYC), summing to 16 min.", "r²SCAN single point with band energies (9 atoms, 448 k-points, bands at 211 k-points, spin-polarised): 46 s on 16 vCPUs (AMD EPYC).", "r²SCAN single point with density of states (9 atoms, 128 k-points, 1,024-point k-mesh for the density of states, spin-polarised): 25 s on 16 vCPUs (AMD EPYC).", "r²SCAN+SOC single point with density of states (9 atoms, 128 k-points, 1,024-point k-mesh for the density of states): 90 s on 16 vCPUs (AMD EPYC).", "Together these used 13 vCPU-hours."]}}